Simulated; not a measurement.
{"formula": "SrEuGeSe4", "space_group": "Ama2", "property": "relaxed structure and formation energy", "method": {"name": "r²SCAN+rVV10", "program": "dft"}, "notes": ["A learned potential took the relaxation's first steps, and DFT finished it. No distortion of lower symmetry was looked for, except any that an order of spins or orbitals brings, so the crystal may be unstable against one.", "The hull is built from a list of measured and predicted phases of these elements, in the same method. Most of those were relaxed by a learned potential and then loosely by DFT, which in a few left the potential's cell as it was.", "A label such as Se1 counts that element's sites, in the structure's order.", "Our list of phases has no other structure of this formula, so none was compared.", "r²SCAN can make the volume of a compound of divalent Eu 5% too small.", "Its gap is called direct or indirect in the zone of the magnetic cell, which is twice as large as the crystal's primitive cell and folds its bands. r²SCAN puts europium's filled 4f states too high, so the real gap may be much wider than r²SCAN's.", "r²SCAN+rVV10 can choose the wrong magnetic order, or give one to a crystal that really has none."], "caution": "Some of these results are doubtful; see the notes after them.", "structure": {"cell": {"a": 10.241, "b": 10.491, "c": 7.345}, "sites": [["Sr", "4a", 0, 0, 0], ["Eu", "4b", 0.25, 0.1967, 0.4468], ["Ge", "4b", 0.25, 0.2758, 0.9661], ["Se", "4b", 0.25, 0.0772, 0.8086], ["Se", "4b", 0.25, 0.4359, 0.7387], ["Se", "8c", 0.0595, 0.2823, 0.1486]], "relaxed_in": "r²SCAN+rVV10", "before_relaxation": {"source": "a calculated one, made by putting other elements into a structure from the Materials Project or the Crystallography Open Database and relaxing it with the learned potential PET-OMat", "space_group": "Ama2", "cell": {"a": 10.524, "b": 10.721, "c": 7.347}, "sites": [["Sr", "4a", 0, 0, 0], ["Eu", "4b", 0.25, 0.189, 0.4457], ["Ge", "4b", 0.25, 0.2776, 0.9706], ["Se", "4b", 0.25, 0.0794, 0.8154], ["Se", "4b", 0.25, 0.4326, 0.7335], ["Se", "8c", 0.0626, 0.2802, 0.1576]]}}, "values": {"formation_energy_eV_per_atom": -1.486, "energy_above_hull_meV_per_atom": 19, "cohesive_energy_eV_per_atom": 4.23, "band_gap_eV": 0.15, "gap_is_direct": false, "least_direct_gap_eV": 0.18, "density_g_per_cm3": 5.29, "volume_Å3_per_atom": 28.18, "magnetic_order": "antiferromagnetic", "kind_of_order_is_decided_in_this_method": false, "net_moment_μB_per_formula_unit": 0.0, "dimensions_of_bonding": 3, "is_polar": true, "nearest_neighbours_Å": {"Ge–Se": 2.37, "Eu–Se": 2.94, "Sr–Se": 3.03}, "neighbours": {"Sr": "8 Se at 3.03 to 3.50 Å [SrSe₈ triangular dodecahedron]", "Eu": "7 Se at 2.94 to 3.51 Å [1 more Se at 4.12 Å]", "Ge": "4 Se (3 at 2.37 and 1 at 2.38 Å) [GeSe₄ tetrahedron, angles 106 to 112°]", "Se1": "1 Ge at 2.38 Å, 1 Eu at 2.94 Å and 2 Sr at 3.03 Å", "Se2": "1 Ge at 2.37 Å, 2 Eu at 3.13 and 3.30 Å and 2 Sr at 3.17 Å", "Se3": "1 Ge at 2.37 Å, 2 Eu at 3.07 and 3.51 Å and 2 Sr at 3.21 and 3.50 Å"}, "shortest_distances_of_other_pairs_Å": {"Eu–Ge": 3.63, "Sr–Ge": 3.87}, "lowest_mixture_of_other_formulas": [{"formula": "Sr2Ge2Se5", "space_group": "P2_1/c", "share_of_atoms": 0.429, "formation_energy_eV_per_atom": -1.252, "structure_is_from": "the Materials Project"}, {"formula": "Eu3Se4", "space_group": "I-43d", "share_of_atoms": 0.333, "formation_energy_eV_per_atom": -2.085, "structure_is_by_analogy": true}, {"formula": "Sr2GeSe4", "space_group": "Ama2", "share_of_atoms": 0.167, "formation_energy_eV_per_atom": -1.513, "structure_is_from": "the Materials Project"}, {"formula": "GeSe2", "space_group": "I-42d", "share_of_atoms": 0.071, "formation_energy_eV_per_atom": -0.301, "structure_is_from": "the Materials Project"}], "energy_above_that_mixture_meV_per_atom": 19}, "notes_on_the_results": {"notes": ["The lowest orders that were compared lie within 1 meV per magnetic atom of each other, so in this method the crystal would order only below about 10 K, if at all, unless other pairs of spins couple more strongly.", "Through its 8 Se, Sr shares faces with 2 Eu, edges with 2 Sr, 4 Eu and 2 Ge, and corners with 4 Sr and 4 Ge. Through its 7 Se, Eu shares faces with 2 Sr, edges with 4 Sr and 2 Ge, and corners with 6 Eu and 3 Ge. Through its 4 Se, Ge shares edges with 2 Sr and 2 Eu, and corners with 4 Sr and 3 Eu.", "The formation energy is relative to fcc Sr (ferromagnetic in r²SCAN+rVV10, unlike the real metal; the moments lower that metal by about 8 meV per Sr atom), distorted bcc Eu (antiferromagnetic in r²SCAN+rVV10), diamond Ge and trigonal Se.", "The magnetic order is undecided, since the lowest states are too close to rank with confidence."], "on_the_method": {"known_error": "On compounds with a large volume per atom in our tests, it missed measured formation enthalpies by 0.06 eV per atom and volumes by 1.7% on average. Its competing phases and elements may have used any of our builds. Put on one zero, their energies agreed within 0.13 meV per atom in nine of ten, but about one magnetic run in fifty ended in another state."}}, "run_times": {"relaxation_and_ground_state": ["The learned potential PET-OMat, first guess at the structure, which DFT may not use (14 atoms): 8 s on 4 vCPUs (AMD EPYC).", "r²SCAN+rVV10 single point, 2 runs (14 atoms, 32 k-points, spin-polarised): 50 s (light settings) and 93 s on 4 vCPUs (Intel Xeon).", "r²SCAN+rVV10 single point, 11 runs (spin-polarised): from 6 s (14 atoms, 32 k-points, light settings) to 50 s (14 atoms, 128 k-points) on 16 vCPUs, summing to 4.4 min.", "r²SCAN+rVV10 relaxation (14 atoms, 48 k-points, spin-polarised, 6 steps): 50 s on 16 vCPUs (Intel Xeon).", "r²SCAN+rVV10 single point with band energies, 2 runs (28 atoms, 48 k-points, spin-polarised): 92 s (bands at 22 k-points) and 5.0 min (bands at 55 k-points) on 16 vCPUs (Intel Xeon).", "Together these used 3.3 vCPU-hours."]}}